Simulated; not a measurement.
{"formula": "Y6Bi3Sb2Te", "space_group": "C2/m", "property": "orbital make-up of the electronic states", "method": {"name": "r²SCAN+rVV10, with Löwdin's projections of the states", "program": "our DFT code", "known_error": "In our tests on 61 crystals, our DFT code and VASP agreed within 0.05 eV on a centre and 1 point on a share nine times in ten, but another choice of orbitals often changes a share by 10 to 60% of itself, and typically moves a centre by 0.1 eV, or by 0.3 for an early metal's d and 0.7 for a metal's p."}, "notes": ["Our DFT code projects the states on free atoms' orbitals, made orthogonal by Löwdin's method, and our own script averages over energy, so counts and shares are approximate.", "A shell's centre is the mean energy of the middle 80% of its filled states, over all its element's atoms, and its marks are the means around their 10% and 90% points. Its count includes its share of the bonds, so a formally empty shell has one too.", "Energies are from the Fermi level, and states are counted down to −17 eV. A shell may have gaps between its marks, so its centre is a mean and needn't be a level. Weight in a distant band can pull a mark far out, and the centre too.", "Densities of states are of both spins, and are converged to about 5%, except beside narrow peaks and in dips. Those at the Fermi level are averaged over about 0.1 eV, so beside a steep edge they take in its tail.", "The rest of the states lies in shells that aren't named, such as most elements' outer s, or in no orbital, as between the atoms. Most metals' empty p shells aren't projected on, so their neighbours' counts and shares take in part of that weight.", "The d shell of Y is wide enough to take in part of the neighbours' states, so its weight in the filled states and at the Fermi level can be too high.", "These states are calculated without spin–orbit coupling, which would split Bi 6p, Sb 5p and Te 5p."], "values": {"filled_shells": {"Y 4d": {"electrons_per_atom": 2.0, "centre_eV": null, "lower_mark_eV": null, "upper_mark_eV": -1.1}, "Bi 6s": {"electrons_per_atom": 1.6, "centre_eV": -11.23, "lower_mark_eV": -11.5, "upper_mark_eV": -10.7}, "Bi 6p": {"electrons_per_atom": 3.9, "centre_eV": -2.64, "lower_mark_eV": -4.1, "upper_mark_eV": -1.6}, "Sb 5s": {"electrons_per_atom": 1.5, "centre_eV": -9.68, "lower_mark_eV": -9.9, "upper_mark_eV": -9.0}, "Sb 5p": {"electrons_per_atom": 3.9, "centre_eV": -2.81, "lower_mark_eV": -4.2, "upper_mark_eV": -1.7}, "Te 5s": {"electrons_per_atom": 1.7, "centre_eV": -12.59, "lower_mark_eV": -12.7, "upper_mark_eV": -12.1}, "Te 5p": {"electrons_per_atom": 4.6, "centre_eV": -4.26, "lower_mark_eV": -5.1, "upper_mark_eV": -2.7}}, "states_at_the_fermi_level_per_eV_per_atom": 0.19, "mean_states_per_eV_per_atom_in_ranges_from_the_fermi_level": {"−1.5 to 0 eV": 0.17, "−0.3 to 0 eV": 0.17, "0 to 0.3 eV": 0.27, "0 to 1.5 eV": 0.52}, "shares_at_the_fermi_level_percent": {"Y 4d": 81, "Bi 6p": 8, "Sb 5p": 5, "Te 5p": 2, "the rest": 5}, "states_at_the_fermi_level_per_eV_per_atom_of_its_element": {"Y 4d": 0.31, "Bi 6s": 0.001, "Bi 6p": 0.06, "Sb 5s": 0.001, "Sb 5p": 0.052, "Te 5s": 0.002, "Te 5p": 0.041}}, "structure": {"cell": {"a": 19.205, "b": 4.409, "c": 8.81, "beta": 103.2}, "sites": [["Y", "4i", 0.1683, 0, 0.0804], ["Y", "4i", 0.1688, 0, 0.5884], ["Y", "4i", 0.4981, 0, 0.245], ["Bi", "2a", 0, 0, 0], ["Bi", "4i", 0.3352, 0, 0.6665], ["Sb", "4i", 0.3337, 0, 0.1678], ["Te", "2c", 0, 0, 0.5]], "relaxed_in": "r²SCAN+rVV10", "starting_structure": "a calculated one from the Alexandria database"}, "ground_state": {"method": "r²SCAN+rVV10", "program": "our DFT code", "energy_above_hull_meV_per_atom": 5, "magnetic_order": "none"}, "notes_on_the_results": {"notes": ["Part of Y 4d lies far down, among the s bands, which pull its lower mark down to −8.3 eV, and can pull its centre too, which comes out at −2.95 eV, so neither is given as a value.", "Within 1.5 eV of the Fermi level the density of states, per eV and atom and averaged over about 0.1 eV, is highest (0.96) at the upper end of that range. Within 1.5 eV of the Fermi level it is lowest (0.093) at −0.75 eV."]}, "run_times": {"this_property": ["Our DFT code, r²SCAN+rVV10 single point with density of states (12 atoms, 256 k-points, 1,800-point k-mesh for the density of states): 1.8 min on 16 vCPUs (AMD EPYC)."]}}